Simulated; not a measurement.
{"formula": "LiNpSb2O8", "space_group": "Cmmm", "property": "relaxed structure and formation energy", "method": {"name": "r²SCAN+U (U = 1 eV on Np)", "program": "dft", "known_error": "On 18 oxides and halides of Np and Pu in our tests, each left out of the fit of its elements' energies, it missed measured formation enthalpies by 0.04 eV per atom on average, but, partly against estimated enthalpies, it put some halides 0.05 to 0.27 too low."}, "notes": ["A learned potential took the relaxation's first steps, and DFT finished it. No distortion of lower symmetry was looked for, except any that an order of spins or orbitals brings, so the crystal may be unstable against one.", "The values with spin–orbit coupling rest on a further run, with no atom moved and the spins started along c. All the others leave it out.", "The hull is built from a list of measured and predicted phases of these elements, in the same method. Most of those were relaxed by a learned potential and then loosely by DFT, which in a few left the potential's cell as it was.", "The energies of the metals with a U, and of O₂, F₂ and Cl₂, each have a shift that is fitted to measured formation enthalpies.", "A label such as O1 counts that element's sites, in the structure's order.", "The formation energy is relative to bcc Li, Np's fitted energy, rhombohedral Sb and O₂'s fitted energy.", "Our list of phases has no other structure of this formula, so none was compared.", "The moments on neptunium are the spins alone, without the orbital moment, which opposes the spin and is usually as large or larger. The real moments on neptunium, and their order, may be quite different, or they may vanish.", "Neptunium has no stable isotope, so this crystal is radioactive.", "Its gap is called direct or indirect in the zone of the magnetic cell, which is twice as large as the crystal's primitive cell and folds its bands.", "The formation energy isn't corrected for spin–orbit coupling.", "In our tests on NpO₂ and PuO₂, the gap in r²SCAN+U was 0.9 to 1.4 eV too narrow (against the measured gaps in McCleskey et al., J. Appl. Phys. 113, 013515, 2013).", "r²SCAN+U can choose the wrong magnetic order, or give one to a crystal that really has none."], "caution": "Some of these results are doubtful; see the notes after them.", "values": {"formation_energy_eV_per_atom": -2.174, "energy_above_hull_meV_per_atom": 50, "band_gap_eV": 2.06, "gap_is_direct": false, "least_direct_gap_eV": 2.18, "density_g_per_cm3": 6.78, "volume_Å3_per_atom": 12.57, "magnetic_order": "antiferromagnetic", "kind_of_order_is_decided_in_this_method": true, "net_moment_μB_per_formula_unit": 0.0, "band_gap_with_spin_orbit_eV": 1.99, "dimensions_of_bonding": 3, "is_polar": false, "nearest_neighbours_Å": {"Sb–O": 1.98, "Np–O": 2.06, "Li–O": 2.11}, "neighbours": {"Li": "6 O (4 at 2.11 and 2 at 2.31 Å) [LiO₆ octahedron, angles 84 to 96°]", "Np": "6 O (4 at 2.06 and 2 at 2.34 Å) [NpO₆ octahedron, uneven bonds, angles 86 to 94°]", "Sb": "6 O (4 at 1.98 and 2 at 2.04 Å) [SbO₆ octahedron, angles 79 to 99°]", "O1": "2 Sb at 1.98 Å (97° apart) and 1 Li at 2.31 Å", "O2": "2 Sb at 2.04 Å (101° apart) and 1 Np at 2.34 Å", "O3": "1 Sb at 1.98 Å, 1 Np at 2.06 Å and 1 Li at 2.11 Å"}, "shortest_distances_of_other_pairs_Å": {"Sb–Sb": 2.97, "Li–Np": 3.06, "Li–Sb": 3.7, "Np–Sb": 3.74}, "lowest_mixture_of_other_formulas": [{"formula": "LiSb3O8", "space_group": "P2_1/c", "share_of_atoms": 0.5, "formation_energy_eV_per_atom": -1.754, "structure_is_from": "the Materials Project"}, {"formula": "Np2O5", "space_group": "C2/c", "share_of_atoms": 0.292, "formation_energy_eV_per_atom": -3.232, "structure_is_from": "the Materials Project"}, {"formula": "LiSbO3", "space_group": "Pnna", "share_of_atoms": 0.208, "formation_energy_eV_per_atom": -1.942, "structure_is_from": "the Materials Project"}], "energy_above_that_mixture_meV_per_atom": 50}, "structure": {"cell": {"a": 6.787, "b": 7.252, "c": 6.127}, "sites": [["Li", "2a", 0, 0, 0], ["Np", "2d", 0, 0, 0.5], ["Sb", "4l", 0, 0.5, 0.2425], ["O", "4i", 0, 0.3191, 0], ["O", "4j", 0, 0.3221, 0.5], ["O", "8o", 0.2078, 0, 0.2552]], "relaxed_in": "r²SCAN+U (U = 1 eV on Np)", "before_relaxation": {"source": "a calculated one from the Alexandria database", "space_group": "Cmmm", "cell": {"a": 6.867, "b": 7.297, "c": 6.21}, "sites": [["Li", "2a", 0, 0, 0], ["Np", "2d", 0, 0, 0.5], ["Sb", "4l", 0, 0.5, 0.2427], ["O", "4i", 0, 0.3177, 0], ["O", "4j", 0, 0.3191, 0.5], ["O", "8o", 0.2058, 0, 0.2589]]}}, "notes_on_the_results": {"notes": ["Through its 6 O, Li shares edges with 2 Np, and corners with 8 Sb. Through its 6 O, Np shares edges with 2 Li, and corners with 8 Sb. Through its 6 O, Sb shares edges with 2 Sb, and corners with 4 Li and 4 Np.", "Occupations of the f shells' natural orbitals, out of 1 for each spin, with U = 1 eV on Np: Np, majority 1.00, 0.99, 0.36, 0.28, 0.15, 0.12, 0.06 and minority 0.22, 0.19, 0.11 × 2, 0.06, 0.04, 0.00. These 5f orbitals are found without spin–orbit coupling, which would mix them, so the real states are combinations of them.", "The electrons with a U may settle in several states, and this is the lowest that a search found in this cell."]}, "run_times": {"relaxation_and_ground_state": ["The learned potential PET-OMat, first guess at the structure, which DFT may not use (12 atoms): 7 s on 4 vCPUs (AMD EPYC).", "r²SCAN+U single point, 13 runs: from 13 s (12 atoms, 72 k-points, light settings) to 59 s (12 atoms, 256 k-points, spin-polarised) on 4 vCPUs (Intel Xeon), summing to 6.7 min.", "r²SCAN+U single point, 2 runs (spin-polarised): 28 s (12 atoms, 72 k-points) and 45 s (24 atoms, 128 k-points) on 16 vCPUs (Intel Xeon).", "r²SCAN+U search for the lowest filling of the orbitals, 2 runs (spin-polarised, light settings): 13 s (12 atoms, 3×3×3 k-mesh) and 20 s (24 atoms, 12 k-points) on 4 vCPUs (Intel Xeon).", "r²SCAN+U relaxation (12 atoms, 72 k-points, spin-polarised, 6 steps): 34 s on 16 vCPUs (Intel Xeon).", "r²SCAN+U single point with band energies, 4 runs (24 atoms, spin-polarised): from 13 s (3×3×3 k-mesh, bands at 10 k-points) to 63 s (128 k-points, bands at 59 k-points) on 16 vCPUs (Intel Xeon), summing to 2.5 min.", "r²SCAN+U+SOC single point with band energies (24 atoms, 3×3×3 k-mesh, bands at 10 k-points): 92 s on 16 vCPUs (Intel Xeon).", "Together these used 2.0 vCPU-hours."]}}